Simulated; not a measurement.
{"film": "NiSi", "face": "NiSi(010)", "precursor": "Ni(CH2CHCH2)Cp", "co_reactants": ["SiHCl3", "H2"], "abbreviations": {"CpH": "cyclopentadiene, C5H6", "Cp": "cyclopentadienyl, C5H5"}, "about": "A calculated cycle of thermal atomic layer deposition (ALD), in growth on one face of the film itself, so it says nothing of nucleation on another material. Its values are calculated, and use a measurement only where they say so. The precursor and the process may never have been tried, and volatility wasn't calculated. * marks an adsorbed species, (g) a gas and (s) a solid. Formulas show which atoms are joined, and no multiple bonds.", "caveat": "In rev-vdW-DF2's tests of this slab with Cl, CO and an adatom, a finer k-mesh than the energies' moved an energy of adsorption by up to 0.01 eV (0.9%), a wider cell (where the site was the same) by 0.05 eV (3.9%), and more held layers by 0.03 eV (2.3%), where the percentages are of those energies' mean size. Large adsorbates in the wide cell also shift the top atoms sideways, by up to 0.5 Å, which those tests don't cover. ", "series": ["Thermal ALD on NiSi(010) with SiHCl3 and then H2, in which the metal's precursor changes", "Thermal ALD on NiSi(010) from Ni(CH2CHCH2)Cp, in which the co-reactant changes", "Thermal ALD from Ni(CH2CHCH2)Cp and SiHCl3 and then H2, in which the film or its face changes"], "conditions": "Ni(CH2CHCH2)Cp at 10 Pa for 2 s, then SiHCl3 at 100 Pa for 10 s, then H2 at 100 Pa for 10 s, each followed by 5 s in vacuum.", "method": {"slab": "The slab was cut from the crystal at rev-vdW-DF2's lattice (a = 5.156, b = 3.364, c = 5.600 Å), and is 6.7 Å thick, with its lowest 40% of atoms held and Ni and Si outermost. In rev-vdW-DF2 its surface energy is 16% above that of the lowest face that was tried, (111), at chemical potentials midway between those of the film's equilibria with its two neighbouring solids.", "dft": "Plane-wave PAW DFT in our DFT code. Each adsorbed fragment and each step was calculated alone on a slab about 11 to 14 Å wide. Learned potentials proposed poses and paths, and rev-vdW-DF2 gave the structures and the adsorbates' harmonic vibrations. r²SCAN+rVV10, optB88-vdW and RPBE are single points on those. optB88-vdW is close kin to rev-vdW-DF2, so their agreement shows little. RPBE has no dispersion, and can leave a molecule unbound on those structures, which acts as a false barrier to its landing, so its kinetics means little for bulky precursors.", "network": "The steps were listed by rule: the loss of each ligand, the scissions of small fragments, chosen transfers of H and of ligands, and the ways to volatile products. A step outside that list may be faster. A metal complex or silane that any of our cycles doses is taken only in the pose in which it lands, even where a step makes it on the face. Some have a form that is lower by 0.2 to about 2 eV, so such a step can be far too slow. A larger ligand breaks down only by the one or two routes that a rough search with the learned potential PET-MAD found easiest, and takes H in one order. That choice matters: for one Ru precursor, adding other cycles' carbon fragments cut the growth 7 to 600 times, and the precursor's own deposition thousands of times.", "rates": "Harmonic transition-state theory, on the adsorbates' own modes less a saddle's lowest, with those under 50 cm⁻¹ raised to that, and ideal gases with their full entropy. There's no tunnelling, and equivalent paths count once. Diffusion and a molecule's landing in its adsorbed state are assumed to have no barrier. An atom joins or leaves a solid, with no barrier, as a bare adatom. On a flat face a lone one usually lies well above the solid, so the last ligand may leave more easily at a real step or island. A metal atom can also do so with one of the face's O, as at a kink, and in a further run with one halogen. Either can give etching, which may or may not be real. Where DFT's layers of a compound film's own elements, or of Al or Zn, gather into islands, atoms also pass straight between those and the solids, which can speed etching as well as growth, though a step's values are a lone adatom's. Other atoms first have to leave theirs.", "simulation": "Our own mean-field rate equations, with 15 sites a nm² and nothing fitted to measurements, ran from the clean face for up to 100 cycles. Residues can go on building up for thousands, so even a growth that isn't marked as still changing may later fall, or stop. By-products never return, one with a metal, Si or B but no C or H leaves no faster than its vapour pressure in that functional allows (where it isn't also a reactant, and the calculated solids and 100 Pa of O2 can make it up; RPBE's is often many powers of ten above the others', and can give false etching), and the face keeps its structure. In a cycle, residues stay on top and block the face, and a solid that their chemical potentials favour is only noted. The precursor was also run by itself, on the steps that all its cycles on this face share, and once more with its metal's carbides, nitrides, oxides and phosphides free to grow and one atomic layer of the film within reach. Any carbon of its own can also become graphite, with no barrier, in a third such run, and in no other. In those three its own O, and its N except on a nitride, are crowded as its other fragments are. No other solid has a surface of its own, so the model can miss the growth of an oxide that ends a real window. The cycles ended sooner only where they repeated exactly, or were very slow to integrate. Any others are marked as still changing if their deposit varied by over 5% plus 0.005 atoms a nm² in the last 30, unless they swing. A swing's mean can depend on the time steps. The metal and each calculated compound of the film's two elements can grow, with no barrier to nucleation or to mixing, though a bare metal atom reaches a compound only through its pure solid, and one atomic layer of the earlier film can react in each cycle, or in the whole of a reactant's run by itself. Many windows rest on that depth. Si or B that nothing takes up stays adsorbed, so its dose limits itself by assumption. Bare foreign adatoms that are under 1e-20 a site name no solid, unless the face also holds islands of them, or bare carbon chains.", "crowding": "A fragment's binding weakens as in DFT's layers of it, or of one with the same two or more atoms other than H, and steeply beyond the densest, which a small cell can make too sharp for a large ligand. Any other, and NH3, is raised by the layer's spreading pressure times its van der Waals footprint, and if it's volatile by at most its binding. Any attraction in DFT's layers is left out, unless single atoms gather into islands. A gas with a calculated vapour pressure counts as volatile above 1e-4 Pa, a sharp switch that can itself start or stop the growth. Only this cycle's own layers lend their curves, so another cycle on this face may crowd the same fragment differently. A molecule that may lie on top of the layer takes almost no room, so one that evaporates slowly can pile up past a layer. A metal complex's saddle is raised as its reactants are, and any other by the mean of its two sides. There are no hydrogen bonds between unlike species, so NH3 and H2O are hindered too much. In 5678 of our rev-vdW-DF2 calculations of a fragment or a saddle in a layer of another, made after this rule was chosen, the mean rise was 0.52 eV, and 0.80 eV by this rule, whose mean error was 0.50 eV (77% of the rises' mean size). 40% of those layers were of O, CO, Cl or F, and 75% on pure metals. A full layer can jam, since a step's products need their whole size in it, which can give a false lack of growth. Growth can be very sensitive to those sizes: making one residue 7% smaller cut one cycle's a hundredfold, and giving fragments that differ only in H their own sizes, in place of one, moved some onsets by over 200 K, in several functionals alike. The model also assumes that H crowds only H, that bare metal atoms crowd only each other, that a co-reactant's own O, N, halogen, Si, B, Al or Zn species crowd only each other (but for O beside a halide or oxide precursor), and that all the rest crowd each other. In DFT's layers those groups do crowd each other. The assumption stands in for a real layer's defects and for reactions on top of it, so the groups' amounts can add up to more than a real face holds. One further run has a single group. Where a layer was calculated in two cells, and its lone fragment binds more strongly in the wider one than in the narrower, that gain is left out, as is any smaller repulsion."}, "checks_against_measurements": ["This model missed our pass mark against published processes (70% of each outcome right, and temperatures within 50 K, better than guessing their median and 75% in order). So did an earlier version, whose cases guided its changes. It ran at its own doses, on flat faces, and is fitted to no case, but wasn't built blind to any. Growth counted, self-limited or not, at any temperature that the paper tried, unless one foreign solid stayed favoured. The figures are rev-vdW-DF2's. Its new cases are too few for a pass. Of 6 processes that grew the metal, it grew it in 3, but all of those are just old cases with one more dose. In 6 that grew an oxide or a nitride, it grew no metal, but nothing else either. For 7 precursors, its temperatures of decomposition were a mean 219 K from the published ones (42% of the absolute temperature; +162 K with its sign), or 120 K (23%; +40 K) if their carbon can become graphite, against 85 K for guessing their median. Many of the published ones are only upper bounds, and one is disputed. On the old cases, which are no test of the changes, it grew the metal in 19 of the 24 that did (RPBE in 4, and rev-vdW-DF2 in 2 if every adsorbate crowds every other), and wrongly in 3 of the 11 that didn't. It was off by 78 K (16%; +58 K) in 18 lowest reported temperatures of growth, against 47 K for guessing, and by 267 K (50%; +255 K) in 8 of decomposition, or 126 K (24%; +37 K) with graphite, against 86 K. Temperatures outside 50 to 650 °C count as those ends, and without graphite 9 of the 15 precursors didn't decompose below 650 °C. Most of the processes that grew the metal burn the ligands of Ru, Rh or Ir, and none confirms the model's growth from a chloride, or of a silicide or an aluminide.", "The model also missed our pass mark on published processes for Co, Cu, Ni, Pt, W and four nitrides, with no silicide or aluminide among them. They were listed beforehand, but the model was then changed after runs on closely related cycles, and a few weren't calculated. In rev-vdW-DF2 it grew the metal in 13 of 15 that did (7 if every adsorbate crowds every other, and 4 in RPBE), though two of those were only a Cu precursor's own decomposition. The count stayed at 13 until more of nitrogen's steps were added, which made it 14, but that came after these results had been seen, so the gain is no test. It grew the metal in just 2 of 12 more that had been set aside as poorer tests. It grew a conducting nitride in 2 of 10 that did, and only from 450 °C. Of 28 that gave an oxide, another nitride or nothing, it wrongly grew the conductor in 11 (4 with that crowding), and nothing in 14. With O₂ or O₃ as the only co-reactant, all 12 processes of Co, Cu, Ni and W really gave oxides, but it gave the metal in 7. It was off by a mean 122 K (23% of the absolute temperature; +89 K with its sign) in 11 lowest reported temperatures of growth, most of all on the nitrides, against 79 K for guessing their median. In 11 temperatures of decomposition, many only bounds and none on Cu or Ni, it was off by 264 K (51%; +264 K), or 135 K (26%; +84 K) with graphite, against 66 K. Those figures count as 650 °C the 2 that didn't grow below that, and the 7 that didn't decompose (1 with graphite).", "Against the tabulated enthalpies of 26 whole reactions of 12 precursors (halides, carbonyls and RuO₄), for each molecule of precursor, the mean absolute error was 1.57 eV (47% of the mean size) in rev-vdW-DF2, 1.59 (47%) in r²SCAN+rVV10, 1.94 (57%) in optB88-vdW and 1.76 (52%) in RPBE. Every one was too far uphill in every method, so the methods' spread doesn't show this error. VASP repeated three of them in all but RPBE, and was a further 0.05 to 0.36 eV uphill (2% to 13% of the error). In rev-vdW-DF2, 93 differences between them of over 0.3 eV (5.1 on average) were 15% off, and 95% had the right sign. So rev-vdW-DF2 missed our pass mark (0.5 eV and 15%). For 3 that burn two precursors' ligands, the mean absolute error was 5.53 eV (8.9% of the mean size) in rev-vdW-DF2, 4.46 (7.1%) in r²SCAN+rVV10, 5.67 (9.1%) in optB88-vdW and 4.88 (7.8%) in RPBE. So rev-vdW-DF2 missed our pass mark (the same).", "Against 15 barriers of small molecules on Ru, Rh, Ir and NiAl, derived from measurements (three are those of functionals that match molecular beams, one of them RPBE), the mean absolute error was 0.41 eV (46% of the mean size) in rev-vdW-DF2, 0.50 (55%) in r²SCAN+rVV10, 0.35 (39%) in optB88-vdW and 0.16 (18%) in RPBE. On average rev-vdW-DF2 put the 7 from the gas 0.56 eV (77%) too low, the 5 splittings on the surface 0.29 eV (31%) too low and the 3 recombinations 0.28 eV (22%) too high. In rev-vdW-DF2, 29 differences between them of over 0.2 eV (0.87 on average) were 58% off, and 86% had the right sign. So rev-vdW-DF2 missed our pass mark (0.2 eV and 25%, with differences under 50% off and 85% right in sign). RPBE met it. Trends between faces are barely tested. No measured case had a halogen, a precursor or a large ligand, or was on Mo or a silicide.", "Against 9 binding energies of H, O and small molecules on Ru, Rh and Ir, derived from measurements, the mean absolute error was 0.33 eV (29% of the mean size) in rev-vdW-DF2, 0.49 (43%) in r²SCAN+rVV10, 0.33 (29%) in optB88-vdW and 0.29 (25%) in RPBE. In rev-vdW-DF2, all of them were too strong. RPBE's error is mostly that of NH₃ and two alkanes, which it binds too weakly or not at all. In rev-vdW-DF2, 7 differences between them of over 0.2 eV (0.61 on average) were 25% off, and 100% had the right sign. So rev-vdW-DF2 missed our pass mark (0.2 eV and 25%, with differences under 50% off and 85% right in sign). Trends between faces are barely tested. No measured case had a halogen, a precursor or a large ligand, or was on Mo or a compound."], "this_network": {"fragments": 92, "steps": {"with a saddle": 125, "with no saddle on their lowest proposed path": 1, "with an estimated top": 3, "dropped, since a fragment of theirs falls apart by itself": 1}, "layers": 15}, "how_steps_are_given": "Each functional's list is the reaction energy and the barrier (electronic, in eV), and log10 of the rate constant per second at 200, 300 and 400 °C. All are for the bare face, and count from reactants that lie apart, so crowding changes them. A rate is the constant times each reactant's coverage, and a landing's is for one site at its dose's pressure. The bonds and the prefactor are rev-vdW-DF2's, and the prefactor goes with the electronic barrier at 300 °C. The lists of fastest steps rank only scissions, chosen transfers and desorption, and not additions or most other reverse steps, which may be faster.", "cycle": {"simulation": "rev-vdW-DF2's at 275 °C", "outcome": "self-limited growth, off the film's composition, with solid C favoured", "its last cycle's balance for each Ni atom, to two figures, without traces but with side reactions, which an endless supply of gas can make huge": "Ni(CH2CHCH2)Cp(g) + 24 SiHCl3(g) → 0.46 Ni2Si(s) + 0.4 SiCl4(g) + CpH(g) + 23 SiCl2(g) + 1.5 C2H2(g) + 0.38 H2(g) + 24 HCl(g)", "route": "One closed route along that cycle's net flows, for one unit of Ni2Si. Others run beside it, so its net reaction needn't be the balance. On balance this route takes up no H2.", "net": {"reaction": "2 Ni(CH2CHCH2)Cp(g) + 2 SiHCl3(g) → Ni2Si(s) + 2 CpH(g) + SiCl2(g) + 3 C2H2(g) + 4 HCl(g)", "electronic energy, and free energy at 200, 300 and 400 °C with each gas at 1 bar, in eV": {"rev-vdW-DF2": [8.71, 3.85, 2.95, 2.06], "r²SCAN+rVV10": [9.81, 4.95, 4.05, 3.16], "optB88-vdW": [8.79, 3.93, 3.03, 2.14], "RPBE": [7.99, 3.14, 2.24, 1.34]}, "agreement": "The functionals agree on the sign at 300 °C, where they differ by up to 1.81 eV, or 59% of its mean size.", "by_other_methods": {"about": "Enthalpy at 298 K, partly from measurement. The gases and the solid's free atoms are in each method, in Gaussians, with rev-vdW-DF2's vibrations. The atoms condense by their elements' measured enthalpies of sublimation (CRC Handbook, 2000), and a compound forms from its elements in rev-vdW-DF2. It has no spin–orbit coupling, whose lowering of a heavy atom would put deposition further downhill. No rate or simulation uses it. Against the tabulated enthalpies of 12 reductions of gaseous halides and oxides by H₂, the mean absolute error was 0.46 eV (20% of the mean size) in ωB97M-V, 0.55 (23%) in ωB97M(2) and 0.35 (15%) in CCSD(T). So ωB97M-V missed our pass mark (0.5 eV and 15%). On the 26 reactions by which the slabs' methods were checked, the mean absolute error was 0.72 eV (21% of the mean size) in ωB97M-V, 0.85 (25%) in ωB97M(2) and 0.32 (9.4%) in CCSD(T). On the 3 that burn ligands, the mean absolute error was 1.68 eV (2.7% of the mean size) in ωB97M-V, 1.68 (2.7%) in ωB97M(2) and 0.32 (2.1%) in CCSD(T) (on the 1 that gave a value). No scored case had Rh or Ir. The double hybrid ωB97M(2) can break down on Ni and Co complexes: it gives 4.0 eV for Ni(CO)4 → Ni + 4 CO, over twice CCSD(T)'s 1.9. No scored case had Co.", "enthalpy_at_25_°C_eV": {"CCSD(T)": 8.65, "ωB97M-V": 6.87, "ωB97M(2)": 10.73}}}, "doses": [{"dose": "Ni(CH2CHCH2)Cp", "sum": "62/7 Ni2Si(s) + 2 Ni(CH2CHCH2)Cp(g) + 2 Cl* → 4/7 Ni31Si12(s) + 2 Ni* + 2 cyclo[CH(SiCl)CHCHCHCH]* + 3 C2H2(g) + 2 H2(g)", "steps": [{"step": "Ni(CH2CHCH2)Cp(g) → Ni(CH2CHCH2)(Cp)*", "times": "2", "rev-vdW-DF2": [-2.67, 0.0, 3.8, 3.8, 3.7], "r²SCAN+rVV10": [-3.09, 0.0, 3.8, 3.8, 3.7], "optB88-vdW": [-2.57, 0.0, 3.8, 3.8, 3.7], "RPBE": [-0.62, 0.0, 3.8, 2.9, 2.2]}, {"step": "Ni(CH2CHCH2)(Cp)* → Ni(CH2CHCH2)* + (Cp)*", "times": "2", "rev-vdW-DF2": [-1.76, 0.19, 10.8, 11.1, 11.4], "r²SCAN+rVV10": [-1.99, 0.25, 10.1, 10.6, 10.9], "optB88-vdW": [-1.74, 0.17, 11.0, 11.3, 11.5], "RPBE": [-1.98, 0.16, 11.1, 11.4, 11.6], "bonds_at_the_saddle": "Ni–C 2.44 Å", "log10_prefactor": 12.8}, {"step": "Ni(CH2CHCH2)* → Ni(CH2CHCH)* + H*", "times": "2", "rev-vdW-DF2": [0.21, 0.77, 5.8, 7.0, 7.9], "r²SCAN+rVV10": [0.1, 0.76, 5.8, 7.0, 7.9], "optB88-vdW": [0.2, 0.85, 4.9, 6.2, 7.2], "RPBE": [0.22, 0.92, 4.2, 5.7, 6.7], "bonds_at_the_saddle": "C–H 1.79 Å", "log10_prefactor": 13.7}, {"step": "Ni(CH2CHCH)* → Ni* + CH2CHCH*", "times": "2", "rev-vdW-DF2": [-0.13, 0.81, 4.5, 6.0, 7.0], "r²SCAN+rVV10": [-0.2, 3.4, 5.0, 6.2], "optB88-vdW": [-0.11, 0.78, 4.8, 6.2, 7.2], "RPBE": [0.03, 0.81, 4.5, 6.0, 7.0], "bonds_at_the_saddle": "Ni–C 3.12 Å", "log10_prefactor": 13.1}, {"step": "CH2CHCH* → CHCHCH* + H*", "times": "2", "rev-vdW-DF2": [0.12, 1.03, 4.0, 5.7, 6.9], "r²SCAN+rVV10": [0.06, 1.09, 3.4, 5.2, 6.5], "optB88-vdW": [0.13, 1.01, 4.2, 5.9, 7.1], "RPBE": [0.14, 0.97, 4.6, 6.2, 7.4], "bonds_at_the_saddle": "C–H 1.59 Å", "log10_prefactor": 14.8}, {"step": "CHCHCH* → C2H2* + CH*", "times": "2", "rev-vdW-DF2": [-0.1, 0.92, 3.7, 5.4, 6.5], "r²SCAN+rVV10": [-0.22, 0.98, 3.1, 4.9, 6.1], "optB88-vdW": [-0.13, 0.94, 3.5, 5.2, 6.4], "RPBE": [-0.09, 0.97, 3.2, 4.9, 6.1], "bonds_at_the_saddle": "C–C 2.10 Å", "log10_prefactor": 13.4}, {"step": "2 CH* → C2H2*", "rev-vdW-DF2": [-0.01, 1.12, 0.7, 2.8, 4.3], "r²SCAN+rVV10": [0.09, 1.3, -1.2, 1.2, 2.9], "optB88-vdW": [0.01, 1.17, 0.2, 2.3, 3.9], "RPBE": [-0.07, 1.12, 0.7, 2.8, 4.3], "bonds_at_the_saddle": "C–C 2.19 Å", "log10_prefactor": 12.6}, {"step": "C2H2* → C2H2(g)", "times": "3", "rev-vdW-DF2": [2.76, 2.76, -11.5, -6.5, -3.0], "r²SCAN+rVV10": [3.11, 3.11, -15.3, -9.6, -5.7], "optB88-vdW": [2.69, 2.69, -10.7, -5.9, -2.5], "RPBE": [2.14, 2.14, -4.9, -1.1, 1.6], "log10_prefactor": 17.8}, {"step": "2 H* → H2*", "times": "2", "rev-vdW-DF2": [0.8, 1.15, 1.7, 3.8, 5.2], "r²SCAN+rVV10": [1.01, 1.35, -0.4, 2.0, 3.7], "optB88-vdW": [0.84, 1.24, 0.8, 3.0, 4.6], "RPBE": [0.77, 1.17, 1.5, 3.6, 5.1], "bonds_at_the_saddle": "H–H 1.38 Å", "log10_prefactor": 13.9}, {"step": "H2* → H2(g)", "times": "2", "rev-vdW-DF2": [0.1, 0.1, 13.0, 13.1, 13.1], "r²SCAN+rVV10": [0.2, 0.2, 13.0, 13.1, 13.1], "optB88-vdW": [0.05, 0.05, 13.0, 13.1, 13.1], "RPBE": [-0.11, 0.0, 13.0, 13.1, 13.1], "log10_prefactor": 13.9}, {"step": "(Cp)* + SiCl* → cyclo[CH(SiCl)CHCHCHCH]*", "times": "2", "rev-vdW-DF2": [0.29, 0.95, 3.6, 5.3, 6.5], "r²SCAN+rVV10": [0.31, 1.1, 2.0, 4.0, 5.4], "optB88-vdW": [0.23, 0.89, 4.2, 5.8, 7.0], "RPBE": [0.43, 1.01, 2.9, 4.7, 6.1], "bonds_at_the_saddle": "Si–C 2.60 Å", "log10_prefactor": 13.6}, {"step": "1.192 Ni3Si2(s) → 0.1154 Ni31Si12(s) + Si*", "times": "104/21", "reaction_energy_eV": {"rev-vdW-DF2": 0.38, "r²SCAN+rVV10": 0.39, "optB88-vdW": 0.34, "RPBE": 0.36}}, {"step": "Cl* + Si* → SiCl*", "times": "2", "rev-vdW-DF2": [-0.02, 0.46, 7.5, 8.4, 9.0], "r²SCAN+rVV10": [0.08, 0.62, 5.8, 7.0, 7.8], "optB88-vdW": [-0.05, 0.42, 7.9, 8.7, 9.3], "RPBE": [-0.17, 0.45, 7.6, 8.5, 9.1], "bonds_at_the_saddle": "Si–Cl 2.17 Å", "log10_prefactor": 12.4}, {"step": "3 Ni2Si(s) + Si* → 2 Ni3Si2(s)", "times": "62/21", "reaction_energy_eV": {"rev-vdW-DF2": 0.01, "r²SCAN+rVV10": 0.02, "optB88-vdW": 0.03, "RPBE": 0.02}}]}, {"dose": "SiHCl3", "sum": "4/7 Ni31Si12(s) + 2 Ni* + 2 cyclo[CH(SiCl)CHCHCHCH]* + 2 SiHCl3(g) → 69/7 Ni2Si(s) + 2 CpH(g) + SiCl2(g) + 6 Cl*", "steps": [{"step": "cyclo[CH(SiCl)CHCHCHCH]* → (Cp)* + SiCl*", "times": "2", "rev-vdW-DF2": [-0.29, 0.65, 7.0, 8.1, 9.0], "r²SCAN+rVV10": [-0.31, 0.79, 5.5, 6.9, 7.9], "optB88-vdW": [-0.23, 0.66, 6.9, 8.1, 9.0], "RPBE": [-0.43, 0.58, 7.7, 8.8, 9.5], "bonds_at_the_saddle": "Si–C 2.60 Å", "log10_prefactor": 13.9}, {"step": "SiHCl3(g) → SiHCl3*", "times": "2", "rev-vdW-DF2": [-1.02, 0.0, 4.8, 4.8, 4.8], "r²SCAN+rVV10": [-1.24, 0.0, 4.8, 4.8, 4.8], "optB88-vdW": [-0.98, 0.0, 4.8, 4.8, 4.8], "RPBE": [0.14, 0.14, -1.1, -0.7, -0.3]}, {"step": "SiHCl3* → SiCl3* + H*", "times": "2", "rev-vdW-DF2": [-0.49, 0.01, 12.4, 12.4, 12.4], "r²SCAN+rVV10": [-0.56, 0.0, 12.4, 12.4, 12.4], "optB88-vdW": [-0.56, 0.0, 12.5, 12.5, 12.5], "RPBE": [-0.63, 0.0, 12.6, 12.6, 12.6], "bonds_at_the_saddle": "Si–H 1.89 Å", "log10_prefactor": 12.5}, {"step": "(Cp)* + H* → CpH*", "times": "2", "rev-vdW-DF2": [-0.05, 0.89, 4.3, 6.0, 7.1], "r²SCAN+rVV10": [0.06, 1.03, 2.9, 4.8, 6.1], "optB88-vdW": [-0.06, 0.88, 4.4, 6.0, 7.2], "RPBE": [-0.05, 0.88, 4.5, 6.1, 7.2], "bonds_at_the_saddle": "C–H 1.70 Å", "log10_prefactor": 13.8}, {"step": "CpH* → CpH(g)", "times": "2", "rev-vdW-DF2": [2.32, 2.32, -5.2, -1.1, 1.8], "r²SCAN+rVV10": [2.72, 2.72, -9.6, -4.6, -1.2], "optB88-vdW": [2.23, 2.23, -4.3, -0.3, 2.5], "RPBE": [1.05, 1.05, 8.3, 10.1, 11.4], "log10_prefactor": 19.3}, {"step": "SiCl3* → SiCl2* + Cl*", "times": "2", "rev-vdW-DF2": [-0.71, 0.1, 11.0, 11.2, 11.3], "r²SCAN+rVV10": [-0.87, 0.12, 10.9, 11.1, 11.2], "optB88-vdW": [-0.66, 0.17, 10.3, 10.6, 10.8], "RPBE": [-0.67, 0.31, 8.8, 9.4, 9.8], "bonds_at_the_saddle": "Si–Cl 2.67 Å", "log10_prefactor": 12.1}, {"step": "SiCl2* → SiCl* + Cl*", "rev-vdW-DF2": [-0.34, 0.41, 8.3, 9.1, 9.6], "r²SCAN+rVV10": [-0.32, 0.52, 7.1, 8.1, 8.8], "optB88-vdW": [-0.3, 0.41, 8.3, 9.1, 9.6], "RPBE": [-0.4, 0.43, 8.1, 8.9, 9.4], "bonds_at_the_saddle": "Si–Cl 2.30 Å", "log10_prefactor": 12.7}, {"step": "SiCl2* → SiCl2(g)", "rev-vdW-DF2": [2.65, 2.65, -10.0, -5.3, -2.0], "r²SCAN+rVV10": [3.19, 3.19, -15.8, -10.1, -6.1], "optB88-vdW": [2.61, 2.61, -9.6, -4.9, -1.7], "RPBE": [1.91, 1.91, -2.1, 1.2, 3.5], "log10_prefactor": 18.0}, {"step": "SiCl* → Cl* + Si*", "times": "3", "rev-vdW-DF2": [0.02, 0.48, 7.3, 8.2, 8.8], "r²SCAN+rVV10": [-0.08, 0.54, 6.7, 7.7, 8.4], "optB88-vdW": [0.05, 0.48, 7.3, 8.2, 8.8], "RPBE": [0.17, 0.63, 5.7, 6.9, 7.7], "bonds_at_the_saddle": "Si–Cl 2.17 Å", "log10_prefactor": 12.4}, {"step": "Ni* → Ni(s)", "times": "2", "reaction_energy_eV": {"rev-vdW-DF2": 0.43, "r²SCAN+rVV10": 0.46, "optB88-vdW": 0.39, "RPBE": 0.47}}, {"step": "0.1154 Ni31Si12(s) + Si* → 1.192 Ni3Si2(s)", "times": "104/21", "reaction_energy_eV": {"rev-vdW-DF2": -0.38, "r²SCAN+rVV10": -0.39, "optB88-vdW": -0.34, "RPBE": -0.36}}, {"step": "2 Ni3Si2(s) → 3 Ni2Si(s) + Si*", "times": "62/21", "reaction_energy_eV": {"rev-vdW-DF2": -0.01, "r²SCAN+rVV10": -0.02, "optB88-vdW": -0.03, "RPBE": -0.02}}, {"step": "1/2 Ni(s) + Si* → 1/2 NiSi2(s)", "times": "4", "reaction_energy_eV": {"rev-vdW-DF2": -0.22, "r²SCAN+rVV10": -0.22, "optB88-vdW": -0.22, "RPBE": -0.21}}, {"step": "2/3 NiSi2(s) → 1/3 Ni2Si(s) + Si*", "times": "3", "reaction_energy_eV": {"rev-vdW-DF2": -0.15, "r²SCAN+rVV10": -0.14, "optB88-vdW": -0.12, "RPBE": -0.15}}]}, {"dose": "H2", "sum": "2 H2(g) + 4 Cl* → 4 HCl(g)", "steps": [{"step": "H2(g) → H2*", "times": "2", "rev-vdW-DF2": [-0.1, 0.0, 4.6, 4.6, 4.6], "r²SCAN+rVV10": [-0.2, 0.0, 5.6, 5.4, 5.3], "optB88-vdW": [-0.05, 0.0, 4.1, 4.2, 4.3], "RPBE": [0.11, 0.11, 2.4, 2.8, 3.1]}, {"step": "H2* → 2 H*", "times": "2", "rev-vdW-DF2": [-0.8, 0.35, 9.9, 10.4, 10.8], "r²SCAN+rVV10": [-1.01, 0.33, 10.0, 10.5, 10.8], "optB88-vdW": [-0.84, 0.4, 9.4, 10.0, 10.4], "RPBE": [-0.77, 0.39, 9.4, 10.0, 10.4], "bonds_at_the_saddle": "H–H 1.38 Å", "log10_prefactor": 13.5}, {"step": "Cl* + H* → HCl*", "times": "4", "rev-vdW-DF2": [1.55, 1.62, -3.3, -0.4, 1.6], "r²SCAN+rVV10": [1.82, 1.88, -6.1, -2.7, -0.3], "optB88-vdW": [1.58, 1.67, -3.8, -0.8, 1.3], "RPBE": [1.44, 1.62, -3.2, -0.3, 1.7], "bonds_at_the_saddle": "Cl–H 1.50 Å", "log10_prefactor": 13.9}, {"step": "HCl* → HCl(g)", "times": "4", "rev-vdW-DF2": [0.23, 0.23, 11.7, 12.0, 12.2], "r²SCAN+rVV10": [0.28, 0.28, 11.2, 11.6, 11.8], "optB88-vdW": [0.26, 0.26, 11.5, 11.8, 12.1], "RPBE": [-0.13, 0.0, 13.0, 13.1, 13.1], "log10_prefactor": 14.1}]}]}, "competing_reactions": {"fastest_steps_of_each_reactant_and_ligand": {"Ni(CH2CHCH2)(Cp)*": [{"step": "Ni(CH2CHCH2)(Cp)* → Ni(Cp)* + CH2CHCH2*", "rev-vdW-DF2": [-1.55, 0.01, 12.4, 12.5, 12.5], "r²SCAN+rVV10": [-1.79, 0.03, 12.2, 12.3, 12.3], "optB88-vdW": [-1.48, 0.02, 12.4, 12.4, 12.4], "RPBE": [-1.71, 0.03, 12.3, 12.3, 12.4], "bonds_at_the_saddle": "Ni–C 2.14 Å", "log10_prefactor": 12.6}, {"step": "Ni(CH2CHCH2)(Cp)* → Ni(CH2CHCH2)* + (Cp)*", "values": "as above"}, {"step": "Ni(CH2CHCH2)(Cp)* → Ni(CH2CHCH)(Cp)* + H*", "rev-vdW-DF2": [-0.61, 5.1, 6.5, 7.5], "r²SCAN+rVV10": [-0.8, 0.96, 4.5, 6.1, 7.2], "optB88-vdW": [-0.57, 0.86, 5.6, 6.9, 7.9], "RPBE": [-0.58, 0.82, 6.0, 7.2, 8.2], "bonds_at_the_saddle": "C–H 1.49 Å", "log10_prefactor": 14.5}, {"step": "Ni(CH2CHCH2)(Cp)* → Ni(CH2CHCH2)Cp(g)", "rev-vdW-DF2": [2.67, 2.67, -9.0, -4.1, -0.7], "r²SCAN+rVV10": [3.09, 3.09, -13.6, -7.9, -3.9], "optB88-vdW": [2.57, 2.57, -7.9, -3.2, 0.1], "RPBE": [0.62, 0.62, 12.8, 13.1, 13.1], "log10_prefactor": 19.3}], "SiHCl3*": [{"step": "SiHCl3* → SiCl3* + H*", "values": "as above"}, {"step": "SiHCl3* → SiHCl2* + Cl*", "rev-vdW-DF2": [-0.59, 0.27, 10.0, 10.5, 10.8], "r²SCAN+rVV10": [-0.68, 0.3, 9.6, 10.2, 10.6], "optB88-vdW": [-0.61, 0.25, 10.1, 10.6, 10.9], "RPBE": [-0.5, 0.26, 10.0, 10.5, 10.8], "bonds_at_the_saddle": "Cl–Si 3.03 Å", "log10_prefactor": 12.8}, {"step": "SiHCl3* → SiHCl3(g)", "rev-vdW-DF2": [1.02, 1.02, 6.6, 8.4, 9.6], "r²SCAN+rVV10": [1.24, 1.24, 4.2, 6.4, 7.9], "optB88-vdW": [0.98, 0.98, 7.0, 8.7, 9.9], "RPBE": [-0.14, 0.0, 13.0, 13.1, 13.1], "log10_prefactor": 17.3}], "H2*": [{"step": "H2* → H2(g)", "values": "as above"}, {"step": "H2* → 2 H*", "values": "as above"}], "CH2CHCH2*": [{"step": "CH2CHCH2* → CH2CHCH* + H*", "rev-vdW-DF2": [0.11, 0.71, 6.5, 7.6, 8.4], "r²SCAN+rVV10": [0.05, 0.76, 5.9, 7.2, 8.0], "optB88-vdW": [0.09, 0.76, 5.9, 7.2, 8.1], "RPBE": [0.17, 0.8, 5.5, 6.8, 7.7], "bonds_at_the_saddle": "C–H 1.73 Å", "log10_prefactor": 13.8}], "(Cp)*": [{"step": "(Cp)* → CHCHCHCHCH*", "rev-vdW-DF2": [0.39, 1.22, 0.6, 2.7, 4.3], "r²SCAN+rVV10": [0.46, 1.29, -0.2, 2.1, 3.8], "optB88-vdW": [0.3, 1.26, 0.2, 2.4, 4.0], "RPBE": [0.48, 1.32, -0.5, 1.9, 3.6], "bonds_at_the_saddle": "C–C 2.10 Å", "log10_prefactor": 13.5}, {"step": "(Cp)* → cyclo[CCHCHCHCH]* + H*", "rev-vdW-DF2": [0.31, 1.56, -0.6, 2.1, 3.9], "r²SCAN+rVV10": [0.28, 1.74, -2.5, 0.5, 2.6], "optB88-vdW": [0.25, 1.51, 0.0, 2.5, 4.3], "RPBE": [0.3, 1.42, 0.9, 3.3, 5.0], "bonds_at_the_saddle": "C–H 1.56 Å", "log10_prefactor": 15.8}]}, "the_precursor_alone": {"about": "One dose and purge of the precursor on the clean face at 400 °C, in rev-vdW-DF2's simulation.", "gases_given_off_less_taken_up_per_nm2": {"C2H2(g)": 43, "Ni(CH2CHCH2)Cp(g)": -37, "CpH(g)": 36, "H2(g)": 16, "C2H4(g)": 4.4, "CH3CHCH2(g)": 0.54, "CH2CHCCH(g)": 0.27}, "left_on_each_nm2": {"Ni*": 7.0, "CHCHCHC*": 4.0, "C2*": 0.14}, "one_of_its_routes": "Ni(CH2CHCH2)Cp(g) → Ni* + CpH(g) + 3/2 C2H2(g) + 1/2 H2(g)", "steps": [{"step": "Ni(CH2CHCH2)Cp(g) → Ni(CH2CHCH2)(Cp)*", "values": "as above"}, {"step": "Ni(CH2CHCH2)(Cp)* → Ni(Cp)* + CH2CHCH2*", "values": "as above"}, {"step": "CH2CHCH2* → CH2CHCH* + H*", "values": "as above"}, {"step": "CH2CHCH* → CHCHCH* + H*", "values": "as above"}, {"step": "CHCHCH* → C2H2* + CH*", "values": "as above"}, {"step": "CH* → C* + H*", "times": "1/2", "rev-vdW-DF2": [0.46, 0.96, 3.9, 5.5, 6.7], "r²SCAN+rVV10": [0.38, 1.01, 3.4, 5.1, 6.3], "optB88-vdW": [0.47, 1.04, 3.1, 4.9, 6.1], "RPBE": [0.55, 1.08, 2.7, 4.5, 5.8], "bonds_at_the_saddle": "C–H 1.78 Å", "log10_prefactor": 14.0}, {"step": "Ni(Cp)* + H* → Ni* + CpH*", "note": "Its top is the highest of several saddles.", "rev-vdW-DF2": [-0.29, 0.87, 3.7, 5.3, 6.4], "r²SCAN+rVV10": [-0.28, 0.99, 2.4, 4.2, 5.5], "optB88-vdW": [-0.32, 0.94, 2.9, 4.6, 5.8], "RPBE": [-0.25, 0.86, 3.8, 5.4, 6.5], "bonds_at_the_saddle": "Ni–C 2.03 Å, C–H 1.43 Å", "log10_prefactor": 12.9}, {"step": "CpH* → CpH(g)", "values": "as above"}, {"step": "CH* + C* → CHC*", "times": "1/2", "rev-vdW-DF2": [0.16, 0.99, 2.4, 4.2, 5.5], "r²SCAN+rVV10": [0.34, 1.16, 0.6, 2.7, 4.3], "optB88-vdW": [0.18, 1.04, 1.9, 3.8, 5.2], "RPBE": [0.11, 0.99, 2.4, 4.2, 5.5], "bonds_at_the_saddle": "C–C 2.25 Å", "log10_prefactor": 12.9}, {"step": "CHC* + H* → C2H2*", "times": "1/2", "rev-vdW-DF2": [-0.63, 0.82, 4.8, 6.3, 7.3], "r²SCAN+rVV10": [-0.63, 0.92, 3.8, 5.5, 6.6], "optB88-vdW": [-0.65, 0.9, 4.1, 5.7, 6.8], "RPBE": [-0.74, 0.81, 5.0, 6.5, 7.5], "bonds_at_the_saddle": "C–H 1.59 Å", "log10_prefactor": 13.6}, {"step": "C2H2* → C2H2(g)", "times": "3/2", "values": "as above"}, {"step": "2 H* → H2*", "times": "1/2", "values": "as above"}, {"step": "H2* → H2(g)", "times": "1/2", "values": "as above"}]}, "by_thermodynamics": {"about": "Each reactant's most favourable overall reaction by itself or with the film, whatever its rate, among the calculated solids and this network's gases, by rev-vdW-DF2's free energy at 300 °C.", "Ni(CH2CHCH2)Cp": {"reaction": "17 NiSi(s) + Ni(CH2CHCH2)Cp(g) → 9 Ni2Si(s) + 8 SiC(s) + 5 H2(g)", "electronic energy, and free energy at 200, 300 and 400 °C with each gas at 1 bar, in eV": {"rev-vdW-DF2": [-3.74, -6.49, -6.87, -7.23], "r²SCAN+rVV10": [-4.73, -7.48, -7.86, -8.22], "optB88-vdW": [-4.34, -7.09, -7.47, -7.83], "RPBE": [-1.29, -4.03, -4.41, -4.77]}, "agreement": "The functionals agree on the sign at 300 °C, where they differ by up to 3.45 eV, or 52% of its mean size."}, "SiHCl3": {"reaction": "1/4 NiSi(s) + SiHCl3(g) → 1/4 NiSi2(s) + 3/4 SiCl4(g) + 1/2 H2(g)", "electronic energy, and free energy at 200, 300 and 400 °C with each gas at 1 bar, in eV": {"rev-vdW-DF2": [0.0, -0.08, -0.09, -0.1], "r²SCAN+rVV10": [-0.03, -0.1, -0.11, -0.12], "optB88-vdW": [0.03, -0.04, -0.05, -0.06], "RPBE": [0.07, 0.0, -0.01, -0.02]}, "agreement": "The functionals agree on the sign at 300 °C, where they differ by up to 0.10 eV."}, "H2": "none"}, "decomposition_in_the_gas": {"method": "Single points in Gaussian bases in our DFT code, on PBE0-D3(BJ) structures, for the single steps that a search with the learned potential OrbMol-v2 found likeliest. Saddles have transition-state theory's rates, and bonds that break without one a ceiling, from rejoining at every collision. The rates are for 10 Pa of the vapour in 100 Pa of N2, and are forward ones alone, so less is lost where the products rejoin. Surfaces, chains and routes of several steps aren't counted, and can be far faster. Against 5 measured rates of silanes' and aluminium alkyls' eliminations at high pressure, the rates were off by a mean factor of 18.1 in ωB97M-V, 19.8 in PBE0-D3(BJ) and 86.0 in r²SCAN-D4. As free-energy barriers, in ωB97M-V, 8 differences between them of over 0.2 eV (0.68 on average) were 29% off, and 100% had the right sign. So ωB97M-V missed our pass mark (tenfold, with differences under 50% off and 85% right in sign). No transition metal's rate was checked, nor the slowing at low pressure. These rates aren't in the simulation.", "Ni(CH2CHCH2)Cp": {"fastest_at_400_°C": "Ni(CH2CHCH2)Cp → NiHCp + CH2CCH2", "doubts": ["Some of these results are doubtful; see the notes after them."], "log10 of a ceiling on the calculated channels' forward rate per second at 200, 300 and 400 °C": {"ωB97M-V": [-7.3, -2.6, 0.7], "PBE0-D3(BJ)": [-8.6, -3.6, -0.2], "r²SCAN-D4": [-12.4, -6.8, -2.9], "ωB97M(2)": [-23.1, -15.6, -10.4], "CCSD(T)": [-15.0, -8.9, -4.7]}, "notes_on_the_results": {"doubts": ["The fastest channel, Ni(CH2CHCH2)Cp → NiHCp + CH2CCH2, needs a change of spin, so its real rate may be lower by many powers of ten.", "ωB97M-V's energy of Ni(CH2CHCH2)Cp → NiHCp + CH2CCH2 is 70 kJ/mol below CCSD(T)'s 337 (both electronic), so the main value is unsure.", "The energy of Ni(CH2CHCH2)Cp → NiHCp + CH2CCH2 by ωB97M(2) lies 97 kJ/mol outside the other functionals' 267 to 313 (all electronic). Either side may be wrong."]}}, "SiHCl3": {"fastest_at_400_°C": "SiHCl3 → SiCl2 + HCl", "log10 of the calculated channels' forward rate per second at 200, 300 and 400 °C": {"ωB97M-V": [-18.0, -12.5, -8.6], "PBE0-D3(BJ)": [-16.2, -11.0, -7.4], "r²SCAN-D4": [-15.6, -10.5, -7.0], "ωB97M(2)": [-18.8, -13.1, -9.2], "CCSD(T)": [-18.4, -12.8, -8.9]}}, "H2": {"fastest_at_400_°C": "H2 → 2 H", "log10 of a ceiling on the calculated channels' forward rate per second at 200, 300 and 400 °C": {"ωB97M-V": [-39.8, -31.6, -25.8], "PBE0-D3(BJ)": [-38.0, -30.1, -24.5], "r²SCAN-D4": [-39.4, -31.3, -25.6], "ωB97M(2)": [-39.8, -31.6, -25.8], "CCSD(T)": [-40.2, -31.9, -26.1]}}}}, "simulated_growth": {"about": "Simulated every 25 °C. Growth is the metal's atoms a nm² in the last cycle, and counts from 0.15. It's unlimited, as in chemical vapour deposition, if it's over 30 or if a dose of the precursor by itself still deposits over a quarter as much after 200 to 1,900 s of it, on the shared steps, which lack any traps or routes that this cycle's add. That deposit may then still be changing, by tenfold or more. What one reactant deposits otherwise is named at about that share, and etching is a net loss of the metal. Such rates assume an endless supply of gas. Self-limited growth needn't be saturated, since the cycle may clear the residues that stop a reactant by itself. A window is where growth is self-limited, the metal's share of the deposit is within 9 at.% of the film's, the precursor doesn't go on depositing with its residues, and no foreign solid is named. One is named only if it's favoured at the end of every dose (in unlimited growth, of the precursor's), among the elements and the incomplete set of compounds, nearly all binary, that were calculated. The face also has to hold over one atom a nm² of each of its foreign elements, even if only in whole ligands, so a solid may be favoured within a window too. Of several, the one that gains most for each of its atoms is named, though another may be more stable. Wherever growth passed those tests as self-limited, up to five cycles were also run with the precursor's dose 100 times as long, and likewise with that of any co-reactant with Al or Zn. The precursor's part of a deposit is its metal, and that co-reactant's is all the rest. Unless that part was then under 4.5 atoms a nm², or under 7.5 times the usual growth, whole runs followed with the dose 10 and 100 times as long, and one that swings gives its mean. A rise from one length to the next is steep if each usual dose's length adds over 0.15 atoms a nm², and over a quarter of the usual growth. Growth doesn't count as self-limited where that part passes 45 atoms a nm² (80 for the precursor on a metal, with a co-reactant of Si or B, or with one of Al or Zn where the precursor alone deposits under 0.15) with or after a steep rise, even if it then levels off. Where the hundredfold dose gave under 45, but over 13.5 and over 22.5 times the usual growth, a dose 1,000 times as long was run too, which counts only if its own rise is steep. All those runs start from the clean face, which a longer dose can poison sooner, so a rise can be missed. The amounts are given up to 400 °C, and not for the further runs. All four functionals put every checked deposition from a halide, a carbonyl or RuO4 too far uphill, by about half of its enthalpy's mean size, so a lack of growth, or etching, may be false even where they agree.", "doubt": "Any metal from the precursor by itself grows at this compound face's rates, though it would soon cover the face, so such growth may be false. As the precursor lands, a ligand already lets go of much of its hold on the metal, so its binding includes that, and its first barriers aren't those of the whole molecule. Whether a search finds such a form is partly chance, and can make similar precursors' binding differ by over 2 eV. The precursor's carbon has no sink in the model's main runs, so any that stays shuts the face, and limits the growth by assumption. A lack of deposition by the precursor alone, or a window's upper end, is therefore no sign that it's stable. In the other limit, if its carbon can also become graphite with no barrier, which may be too easy, the precursor alone first goes on depositing at 175 °C in rev-vdW-DF2. Only bare C atoms and chains become graphite, so any other fragments can jam the face, and delay that by over 100 K. NiCl2 leaves as fast as its vapour pressure in the model allows at 425 °C in r²SCAN+rVV10. That rate is an upper bound, and the pressure can be several powers of ten off, so any etching, onset or end of growth there is unsure. Growth counts as self-limited at 500 °C in rev-vdW-DF2; 500 °C in optB88-vdW, though it's unlimited at a lower temperature. Only thresholds tell the two apart, so it may still rise in step with the dose. Growth counts as self-limited at 350 °C in optB88-vdW, but may not be saturated, since at up to 100 K less the deposit rises steeply with a longer dose. Near or below the simulated amounts of Ni*, DFT's layers rebuild the face or react, so their saturation is unsure, and a real face may go on reacting.", "rev-vdW-DF2": {"outcomes": {"50 °C": "no growth of NiSi, with solid C favoured", "75 to 125 °C": "self-limited growth, off the film's composition, with solid C favoured", "150 to 250 °C": "no growth of NiSi, with solid C favoured", "275 °C": "self-limited growth, off the film's composition, with solid C favoured", "300 °C": "no growth of NiSi, with solid C favoured", "325 to 350 °C": "self-limited growth, off the film's composition, with solid C favoured", "375 to 475 °C": "unlimited growth, off the film's composition, with solid C favoured", "500 °C": "self-limited growth, off the film's composition", "525 to 650 °C": "unlimited growth, off the film's composition, with solid C favoured"}, "°C": [100, 150, 200, 250, 300, 350, 400], "Ni in a cycle": [1.5, 0.064, 0.14, 0.067, 0.064, 29, 53], "Si in a cycle": [0, 0.032, 0.069, 0.033, 0.031, 0.84, 1.9], "Ni from the precursor alone, with no sink for its carbon": [0.0054, 0.0098, 0.016, 0.0076, 0.018, 0, 0], "Ni from the precursor alone, if its residues can form solids, and its carbon graphite, with no barrier": [0.0054, 0.047, 3.5, 6.6, 7.5, 0, 0], "still_changing_in_the_last_cycle": "50, 150, 225 and 275 to 300 °C", "earlier_cycles_that_did_grow_where_the_last_doesn't,_if_ten_or_more": {"50 °C": 19, "150 °C": 31, "175 °C": 54, "200 °C": 56, "225 °C": 46, "250 °C": 26, "300 °C": 62}, "C left in broken ligands by its first dose": [20, 23, 22, 13, 22, 18, 16], "at_50_°C_where_the_cycles_give_no_growth": {"left_on_each_nm2": {"Ni*": 7.0, "H*": 7.0, "Ni(CH2CHCH2)*": 3.4, "NiCl2*": 2.4}, "most_limiting_step": "Ni(CH2CHCH2)* + H* → Ni* + CH3CHCH2*, in the dose and purge of Ni(CH2CHCH2)Cp. Its barrier on the bare face is 0.96 eV. Made ten times faster both ways, it raises the growth a few cycles later from 0.092 to 0.58, the most of 7 tried that pile up no residue. Over the last 20 of 200 more cycles the mean growth is 0.59 with that haste, and 0.092 without. It makes a bare adatom, which real growth may not need."}}, "r²SCAN+rVV10": {"outcomes": {"50 to 75 °C": "no growth of NiSi", "100 °C": "no growth of NiSi, with solid NiCl2 favoured", "125 °C": "self-limited growth, off the film's composition, with solid NiCl2 favoured", "150 to 175 °C": "self-limited growth, off the film's composition, with solid C favoured", "200 to 275 °C": "no growth of NiSi, with solid C favoured", "300 to 350 °C": "self-limited growth, off the film's composition, with solid C favoured", "375 to 400 °C": "no growth of NiSi, with solid C favoured", "425 to 500 °C": "self-limited growth, off the film's composition, with solid C favoured; a dose converts or removes nearly all of the main solid within reach, so the amounts may depend on that assumed depth", "525 °C": "self-limited growth, off the film's composition; a dose converts or removes nearly all of the main solid within reach, so the amounts may depend on that assumed depth", "550 to 600 °C": "etching; a dose converts or removes nearly all of the main solid within reach, so the amounts may depend on that assumed depth", "625 to 650 °C": "etching; a dose converts or removes nearly all of the main solid within reach, so the amounts may depend on that assumed depth; the precursor by itself deposits more if its residues can form Ni3C (which is unstable to its elements at 300 °C, and so stands for an impure film)"}, "°C": [100, 150, 200, 250, 300, 350, 400], "Ni in a cycle": [0.082, 1.3, 0.033, 0.095, 0.23, 0.15, -0.018], "Si in a cycle": [0, 0, 0.016, 0.047, 0.11, 0.075, -0.018], "Ni from the precursor alone, with no sink for its carbon": [0, 0.02, 0.017, 0.025, 0.025, 0.021, 0], "the same if its residues can form solids": [0, 0.021, 0.025, 0.028, 0.11, 0.0062, 0], "Ni from the precursor alone, if its residues can form solids, and its carbon graphite, with no barrier": [0, 0.013, 0.27, 3.5, 7.1, 0, 390], "atoms a nm² in a cycle with longer doses of Ni(CH2CHCH2)Cp": {"300 °C, where a longer dose's amounts are still changing": {"times as long": [1, 10, 100], "Ni": [0.23, 0.41, 1.0], "Si": [0.11, 0.2, 0.51]}}, "still_changing_in_the_last_cycle": "75 to 100, 225 to 250 and 325 to 350 °C", "earlier_cycles_that_did_grow_where_the_last_doesn't,_if_ten_or_more": {"100 °C": 24, "225 °C": 83, "250 °C": 53, "275 °C": 74, "375 °C": 16, "400 °C": 22}, "C left in broken ligands by its first dose": [16, 22, 21, 22, 14, 26, 23], "at_100_°C_where_the_cycles_give_no_growth": {"left_on_each_nm2": {"H*": 7.0, "Ni*": 6.9, "Ni(CH2CHCH2)*": 2.8, "NiCl2*": 2.3}, "most_limiting_step": "Ni(CH2CHCH2)* + H* → Ni* + CH3CHCH2*, in the dose and purge of Ni(CH2CHCH2)Cp. Its barrier on the bare face is 1.10 eV. Made ten times faster both ways, it raises the growth a few cycles later from 0.093 to 0.68, the most of 7 tried that pile up no residue. Over the last 20 of 200 more cycles the mean growth is 0.68 with that haste, and 0.096 without. It makes a bare adatom, which real growth may not need."}}, "optB88-vdW": {"outcomes": {"50 °C": "no growth of NiSi", "75 °C": "no growth of NiSi, with solid C favoured", "100 to 150 °C": "self-limited growth, off the film's composition, with solid C favoured", "175 °C": "no growth of NiSi, with solid C favoured", "200 to 300 °C": "self-limited growth, off the film's composition, with solid C favoured", "325 °C": "growth, off the film's composition, with solid C favoured; the deposit rises steeply with a longer dose of Ni(CH2CHCH2)Cp, to several layers", "350 °C": "self-limited growth, off the film's composition, with solid C favoured", "375 to 475 °C": "unlimited growth, off the film's composition, with solid C favoured", "500 °C": "self-limited growth, off the film's composition", "525 °C": "unlimited growth, off the film's composition, with solid C favoured", "550 to 650 °C": "unlimited growth, off the film's composition, with solid C favoured; the precursor by itself deposits more if its residues can form Ni3C (which is unstable to its elements at 300 °C, and so stands for an impure film)"}, "°C": [100, 150, 200, 250, 300, 350, 400], "Ni in a cycle": [0.27, 1.1, 0.23, 1.4, 1.9, 26, 95], "Si in a cycle": [0, 0.02, 0.11, 0.62, 0.54, 0.9, 2.7], "Ni from the precursor alone, with no sink for its carbon": [0.012, 0, 0.021, 0.016, 0.044, 0.026, 0], "the same if its residues can form solids": [0.012, 0.02, 0.083, 0.033, 0.046, 0, 0], "Ni from the precursor alone, if its residues can form solids, and its carbon graphite, with no barrier": [0.012, 0.025, 0.21, 2.3, 15, 0, 470], "atoms a nm² in a cycle with longer doses of Ni(CH2CHCH2)Cp": {"200 °C, where a longer dose's amounts are still changing": {"times as long": [1, 10, 100], "Ni": [0.23, 0.19, 1.2], "Si": [0.11, 0.096, 0.49]}, "275 °C": {"times as long": [1, 10, 100], "Ni": [1.3, 1.4, 3.6], "Si": [0.52, 0.46, 0.45]}, "300 °C": {"times as long": [1, 10, 100], "Ni": [1.9, 4.9, 15], "Si": [0.54, 0.53, 0.53]}, "325 °C": {"times as long": [1, 10, 100], "Ni": [6.7, 23, 62], "Si": [0.63, 0.62, 0.64]}}, "still_changing_in_the_last_cycle": "50 and 225 to 275 °C", "earlier_cycles_that_did_grow_where_the_last_doesn't,_if_ten_or_more": {"75 °C": 20}, "C left in broken ligands by its first dose": [20, 23, 22, 7.2, 15, 16, 16], "at_75_°C_where_the_cycles_give_no_growth": {"left_on_each_nm2": {"Ni*": 7.0, "H*": 7.0, "Ni(CH2CHCH2)*": 3.1, "NiCl*": 2.6}, "most_limiting_step": "Ni(CH2CHCH2)* + H* → Ni* + CH3CHCH2*, in the dose and purge of Ni(CH2CHCH2)Cp. Its barrier on the bare face is 1.03 eV. Made ten times faster both ways, it raises the growth a few cycles later from 0.12 to 0.61, the most of 7 tried that pile up no residue. Over the last 20 of 200 more cycles the mean growth is 0.61 with that haste, and 0.13 without. It makes a bare adatom, which real growth may not need."}}, "RPBE": {"outcomes": {"50 to 100 °C": "no growth of NiSi, with solid C favoured", "125 to 225 °C": "self-limited growth, off the film's composition, with solid C favoured", "250 °C": "self-limited growth, off the film's composition", "275 °C": "self-limited growth, off the film's composition, with solid C favoured", "300 to 325 °C": "self-limited growth, off the film's composition", "350 to 375 °C": "unlimited growth, off the film's composition, with solid C favoured; the precursor by itself deposits more if its residues can form Ni3C (which is unstable to its elements at 300 °C, and so stands for an impure film)", "400 °C": "unlimited growth, off the film's composition, with solid C favoured", "425 to 650 °C": "unlimited growth, off the film's composition, with solid C favoured; the precursor by itself deposits more if its residues can form Ni3C (which is unstable to its elements at 300 °C, and so stands for an impure film)"}, "°C": [100, 150, 200, 250, 300, 350, 400], "Ni in a cycle": [0, 1.9, 2.4, 3.3, 3.4, 4.0, 4.2], "Si in a cycle": [0, 0, 0, 0, 0.0063, 0.032, 0.18], "Ni from the precursor alone, with no sink for its carbon": [0, 0.015, 0.013, 0.082, 0.29, 1.2, 2.9], "the same if its residues can form solids": [0, 0.015, -0.031, 0.12, 0.41, 1.7, 3.4], "Ni from the precursor alone, if its residues can form solids, and its carbon graphite, with no barrier": [0, 0.016, 0, 1.9, 11, 52, 160], "atoms a nm² in a cycle with longer doses of Ni(CH2CHCH2)Cp": {"300 °C": {"times as long": [1, 10, 100], "Ni": [3.4, 6.8, 29], "Si": [0.0063, 0.0064, 0.0078]}, "325 °C": {"times as long": [1, 10, 100], "Ni": [3.6, 9.6, 58], "Si": [0.014, 0.015, 0.02]}}, "still_changing_in_the_last_cycle": "50 to 125 °C", "earlier_cycles_that_did_grow_where_the_last_doesn't,_if_ten_or_more": {"100 °C": 13}, "C left in broken ligands by its first dose": [16, 9.8, 5.8, 5.9, 5.3, 4.7, 2.5], "at_100_°C_where_the_cycles_give_no_growth": {"left_on_each_nm2": {"CH2*": 8.6, "Ni*": 4.2, "Cl*": 3.4, "H*": 2.1}, "most_limiting_step": "Ni(CH2CHCH2)* + H* → Ni* + CH3CHCH2*, in the dose and purge of Ni(CH2CHCH2)Cp. Its barrier on the bare face is 0.99 eV. Made ten times faster both ways, it raises the growth a few cycles later from 0.004 to 0.0075, the most of 16 tried that pile up no residue. Over the last 20 of 200 more cycles the mean growth is 0.14 with that haste, and 0.088 without. It makes a bare adatom, which real growth may not need."}}, "rev-vdW-DF2, if every adsorbate crowds every other": {"50 to 250 °C": "no growth of NiSi, with solid C favoured", "275 to 300 °C": "self-limited growth, off the film's composition, with solid C favoured", "325 to 375 °C": "unlimited growth, off the film's composition, with solid C favoured", "400 to 425 °C": "growth, off the film's composition, with solid C favoured; the deposit rises steeply with a longer dose of Ni(CH2CHCH2)Cp, to several layers; the precursor by itself deposits more if its residues can form Ni3C (which is unstable to its elements at 300 °C, and so stands for an impure film)", "450 to 650 °C": "unlimited growth, off the film's composition, with solid C favoured; the precursor by itself deposits more if its residues can form Ni3C (which is unstable to its elements at 300 °C, and so stands for an impure film)"}, "rev-vdW-DF2, if a metal atom can join or leave the film with one halogen, as at a kink": {"50 °C": "no growth of NiSi, with solid C favoured", "75 to 125 °C": "self-limited growth, off the film's composition, with solid C favoured", "150 to 250 °C": "no growth of NiSi, with solid C favoured", "275 °C": "self-limited growth, off the film's composition, with solid C favoured", "300 °C": "no growth of NiSi, with solid C favoured", "325 to 350 °C": "self-limited growth, off the film's composition, with solid C favoured", "375 to 475 °C": "unlimited growth, off the film's composition, with solid C favoured", "500 °C": "self-limited growth, off the film's composition", "525 to 650 °C": "unlimited growth, off the film's composition, with solid C favoured"}}, "one_simulated_cycle": {"about": "Cycle 100 of rev-vdW-DF2's simulation at 275 °C, on each nm². Only the largest amounts are given.", "doses": [{"dose": "Ni(CH2CHCH2)Cp", "gases_given_off_less_taken_up": {"C2H2(g)": 0.27, "Ni(CH2CHCH2)Cp(g)": -0.19, "H2(g)": 0.19}, "left_after_its_purge": {"Ni*": 4.2, "CHCHCHC*": 4.1, "Cl*": 3.3, "NiCl*": 0.41, "cyclo[CH(SiCl)CHCHCHCH]*": 0.16}, "change_in_solids": {"Ni2Si(s)": -0.33}}, {"dose": "SiHCl3", "gases_given_off_less_taken_up": {"SiHCl3(g)": -4.6, "SiCl2(g)": 4.3, "HCl(g)": 1.9, "H2(g)": 1.2, "CpH(g)": 0.18, "SiCl4(g)": 0.075}, "left_after_its_purge": {"Cl*": 6.5, "CHCHCHC*": 4.1, "Ni*": 3.9, "NiCl*": 0.12}, "change_in_solids": {"Ni2Si(s)": 0.48}}, {"dose": "H2", "gases_given_off_less_taken_up": {"HCl(g)": 2.6, "H2(g)": -1.3, "SiHCl3(g)": 0.06}, "left_after_its_purge": {"CHCHCHC*": 4.1, "Ni*": 3.9, "Cl*": 3.6, "NiCl*": 0.25}, "change_in_solids": {"Ni2Si(s)": -0.062}}]}, "simulated_window_up_to_400_°C": {"rev-vdW-DF2": "none", "r²SCAN+rVV10": "none", "optB88-vdW": "none", "RPBE": "none", "agreement": "No functional has one.", "rev-vdW-DF2, if every adsorbate crowds every other": "none", "rev-vdW-DF2, if a metal atom can join or leave the film with one halogen, as at a kink": "none", "self-limited growth, without the window's other conditions": {"rev-vdW-DF2": "75 to 125, 275 and 325 to 350 °C", "r²SCAN+rVV10": "125 to 175 and 300 to 350 °C", "optB88-vdW": "100 to 150, 200 to 300 and 350 °C", "RPBE": "125 to 325 °C"}}}